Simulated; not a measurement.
{"formula": "MoFe2", "space_group": "P6_3/mmc", "property": "surface energy and work function", "of": {"face": "(1 0 -1 0)", "termination": "Mo2Fe, with 2 Fe at 0.69 Å beneath it as cut"}, "method": {"name": "r²SCAN on a slab", "program": "dft", "known_error": "In our r²SCAN tests on four faces of Fe and Ni, work functions were 0.25 to 1.0 eV too low, and Fe's mean surface energy matched measurement; other magnets' are untested."}, "notes": ["The slab was started in the crystal's magnetic order, and no other was tried at the face.", "The surface stress is rough: in our test on one face of a metal, it went from 0.8 to 1.9 N/m with the mesh and the thickness.", "The moments are sizes, for each element's outermost atoms, however deep those lie. Each is within a sphere whose radius is about 0.4 of its atom's shortest bond, so a change in that bond at the face changes the value by that alone.", "The cut breaks 42.5 Mo–Fe (2.79 to 2.82 Å), 10.6 Fe–Fe (2.36 Å) and 10.6 Mo–Mo (2.93 Å) bonds per nm², for the two new faces together.", "The slab is bare and stoichiometric. A learned potential (PET-OMat) chose its cut and starting positions, from which r²SCAN relaxed it. A reconstruction may have been missed, and no other thickness was tried.", "The remaining notes are on the crystal's structure and ground state.", "r²SCAN puts the magnetic metals Cr, Fe and Co too low in energy beside many of their compounds, so one that has been made can seem unstable, most of all where that element is among its competing phases.", "r²SCAN can give a metal moments that are too large, or that the real one lacks, and can choose the wrong order."], "values": {"surface_energy_J_per_m2": 2.67, "work_function_eV": 4.3, "tensile_surface_stress_averaged_over_directions_N_per_m": 1.6, "outer_atoms_move_out_from_slab_middle_A": {"Mo": -0.34, "Fe": 0.12}, "moment_within_spheres_of_topmost_atoms_μB": {"Fe": 3.19}, "their_moment_within_spheres_in_the_crystal_μB": {"Fe": 2.71}}, "structure": {"cell": {"a": 4.804, "c": 7.828}, "sites": [["Mo", "4f", "1/3", "2/3", 0.0607], ["Fe", "2a", 0, 0, 0], ["Fe", "6h", 0.8304, 0.6608, 0.25]], "relaxed_in": "r²SCAN", "starting_structure": "a calculated one from the Materials Project", "slab": {"atoms": 36, "thickness_A": 12.5, "surface_cell": {"a": 4.8, "b": 7.83, "gamma": 90.0}}}, "ground_state": {"method": "r²SCAN", "program": "dft", "energy_above_hull_meV_per_atom": 141, "magnetic_order": "ferromagnetic"}, "run_times": {"this_property": ["The learned potential PET-OMat, first guess at the structure, which DFT may not use (12 atoms): 14 s on 4 vCPUs (AMD EPYC).", "The learned potential PET-OMat, screening and relaxations of candidate slabs, 3 runs (at most 96 atoms): from 83 s (1 face) to 2.6 min (12 faces) on 16 vCPUs, summing to 5.5 min.", "r²SCAN relaxation in a fixed cell (36 atoms, 40 k-points, spin-polarised, cell with vacuum, 6 steps): 1.8 min on 16 vCPUs (AMD EPYC).", "r²SCAN single point, 2 runs (spin-polarised): 82 s (36 atoms, 84 k-points, cell with vacuum) and 3.3 min (24 atoms, 864 k-points) on 16 vCPUs (AMD EPYC).", "r²SCAN single point, 2 runs (12 atoms, spin-polarised): 48 s (1,296 k-points) and 2.2 min (1,344 k-points) on 4 vCPUs (Intel Xeon 6975P-C).", "r²SCAN relaxation in a fixed cell, 5 runs (spin-polarised, cell with vacuum): from 55 s (24 atoms, 64 k-points, 6 steps) to 6.1 min (72 atoms, 24 k-points, 6 steps) on 16 vCPUs (AMD EPYC), summing to 17 min.", "r²SCAN single point, 7 runs (spin-polarised): from 63 s (24 atoms, 144 k-points, cell with vacuum) to 7.1 min (72 atoms, 48 k-points, cell with vacuum) on 16 vCPUs, summing to 22 min.", "Together these used 14 vCPU-hours.", "These runs were for 6 cuts of its faces together."]}}